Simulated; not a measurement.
{"formula": "C12H36Br2P4Tc", "space_group": "I-42m", "property": "Bader charges", "method": {"name": "r²SCAN+rVV10, with Bader's analysis of the density", "program": "our DFT code", "known_error": "In our tests on over 100 crystals, our DFT code's and VASP's mean charges of an element differed by 0.01 e in the median, and by about 0.3 e at most, in perchlorates, where our DFT code's match a calculation with all the electrons."}, "notes": ["Sites are numbered by element in the order of the structure's list, and are given only where an element's atoms differ by 0.05 e or more.", "A Bader charge is not an oxidation state: in a salt it's usually smaller, and in an alloy it also counts how the atoms share the space.", "Our own script averages the atoms' charges, and gives any maximum of the density on a bond between two like atoms of a non-metal or metalloid to those atoms.", "The remaining notes are on the crystal's structure and ground state.", "Without a U, the gap in r²SCAN+rVV10 of a compound with moments on an open d shell can be several times too narrow.", "r²SCAN+rVV10 can choose the wrong magnetic order, or give one to a crystal that really has none."], "caution": "The crystal's structure or ground state is in some doubt; see the notes after the results.", "values": {"mean_charges_e": {"Tc": 0.69, "C": -0.65, "P": 1.73, "H": 0.04, "Br": -0.6}, "charges_of_unlike_sites_e": {"H1": 0.03, "H2": 0.01, "H3": 0.06, "H4": 0.04, "H5": 0.04}, "mean_basin_volumes_Å3": {"Tc": 16.1, "C": 12.1, "P": 10.7, "H": 6.5, "Br": 37.2}}, "structure": {"cell": {"a": 9.357, "c": 11.961}, "sites": [["Tc", "2a", 0, 0, 0], ["C", "8i", 0.2338, 0.2338, 0.4138], ["C", "16j", 0.1262, 0.3347, 0.1164], ["P", "8i", 0.1795, 0.1795, 0.0326], ["H", "8i", 0.1549, 0.1549, 0.441], ["H", "16j", 0.05, 0.4007, 0.0714], ["H", "16j", 0.0754, 0.2966, 0.1928], ["H", "16j", 0.1008, 0.2803, 0.6377], ["H", "16j", 0.1859, 0.3187, 0.8621], ["Br", "4e", 0, 0, 0.2187]], "relaxed_in": "r²SCAN+rVV10", "starting_structure": "a calculated one from the Materials Project"}, "ground_state": {"method": "r²SCAN+rVV10", "program": "our DFT code", "energy_above_hull_meV_per_atom": 39, "magnetic_order": "ferromagnetic", "kind_of_order_is_decided_in_this_method": false}, "notes_on_the_results": {"notes": ["The remaining notes are on the crystal's structure and ground state.", "The magnetic order is undecided, since the lowest states are too close to rank with confidence.", "A distortion to a lower symmetry strains the crystal by up to 1.2% and shifts atoms by up to 0.09 Å, which is averaged out in the structure that is given."]}, "run_times": {"this_property": ["Our DFT code, r²SCAN+rVV10 single point with Bader charges (110 atoms, 45 k-points, spin-polarised): 3.2 min on 16 vCPUs (Intel Xeon)."]}}